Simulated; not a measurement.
{"formula": "BaAgScSeS2", "space_group": "Cmcm", "property": "effective masses", "method": {"name": "r²SCAN without spin–orbit coupling or phonons, as the bare bands' conductivity masses, averaged over each edge's carriers at 300 K", "program": "The DFT code and BoltzTraP2 26.3.1", "known_error": "In our tests against HSE06 with spin–orbit coupling, r²SCAN's mean masses were 8% off for the electrons of 12 semiconductors and 13% off for the holes of nine, which were mostly too light."}, "notes": ["A carrier's mass is the harmonic mean over directions.", "The distance to the next band is the least at one k-point, among the states within 0.1 eV of the edge.", "Coordinates of k are in the reciprocal axes of the conventional cell.", "The remaining notes are on the crystal's structure and ground state.", "r²SCAN puts Cu's and Ag's filled d levels too high, so such a compound's gap is typically 0.6 to 1.1 eV too narrow, and can close."], "values": {"electron_mass_mₑ": 1.0, "electron_masses_by_direction_mₑ": {"along a": 0.51, "along c": 2.0, "along b": 2.4}, "electron_density_of_states_mass_mₑ": 1.2, "effective_density_of_conduction_states_at_300_K_per_cm3": 3.5e+19, "conduction_bottom_at": "zone-boundary point k = (0, 1, 0)", "distance_to_the_next_conduction_band_eV": 0.08, "hole_mass_mₑ": 0.84, "hole_masses_by_direction_mₑ": {"along a": 0.46, "along c": 0.85, "along b": 4.0}, "hole_density_of_states_mass_mₑ": 1.1, "effective_density_of_valence_states_at_300_K_per_cm3": 2.9e+19, "valence_top_at": "Γ", "distance_to_the_next_valence_band_eV": 0.01}, "structure": {"cell": {"a": 4.047, "b": 13.87, "c": 10.27}, "sites": [["Ag", "4c", 0, 0.463, 0.25], ["Ba", "4c", 0, 0.7563, 0.25], ["Sc", "4a", 0, 0, 0], ["Se", "4c", 0, 0.0794, 0.25], ["S", "8f", 0, 0.3743, 0.0427]], "relaxed_in": "r²SCAN", "starting_structure": "a calculated one from the Open Quantum Materials Database"}, "ground_state": {"method": "r²SCAN", "program": "dft", "energy_above_hull_meV_per_atom": 94, "magnetic_order": "none"}, "run_times": {"this_property": ["r²SCAN single point with band energies (12 atoms, 48 k-points, bands at 42 k-points): 15 s on 4 vCPUs (AMD EPYC).", "r²SCAN single point with band energies, 5 runs (12 atoms, 48 k-points): from 11 s (bands at 120 k-points) to 18 s (bands at 320 k-points) on 16 vCPUs (AMD EPYC), summing to 78 s.", "BoltzTraP2, band interpolation and Boltzmann transport (12 atoms, 5 bands, 526 irreducible k-points): 8 s on 4 vCPUs (AMD EPYC).", "Together these used 22 vCPU-minutes."]}}